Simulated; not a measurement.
{"property": "core-level binding energies and their shifts (XPS)", "surface": "bare Cu(111)", "species": "SiH2Cl2 (dichlorosilane), adsorbed whole. Its Si is bonded to 2 Cu of the surface; 2 of its H are each bonded to 1 Cu of the surface.", "structure_from": "r²SCAN+rVV10 in our DFT code relaxed it, after a search with a learned potential. It's the lowest structure found in which the adsorbate stays whole, and its reactions, which may lead lower, weren't searched for. In that functional it lies at -0.77 eV from the clean slab and the free adsorbate.", "series": ["Core levels after adsorption of the chlorosilanes on bare Cu(111), changing the number of Cl", "Core levels after adsorption of the disubstituted silanes, SiH2X2, on bare Cu(111), changing the group X", "Core levels after adsorption of SiH2Cl2 on the close-packed faces of bare metals, changing the metal", "Core levels after adsorption of SiH2Cl2 on bare Cu, changing the face", "Core levels after adsorption of SiH2Cl2 on the metals, nitrides and oxides that meet in selective deposition, changing the surface"], "slab": "The slab was cut from the bulk crystal, with 4 atomic layers. The lowest 2 are held at the bulk's places. Here its cell has 64 Cu, Si, 2 H and 2 Cl in all, on 0.88 nm², which makes 1.14 of the added species per nm².", "definition": "A binding energy is the energy that takes one electron out of that atom's core shell, with the other electrons relaxed and the nuclei held, as in the main line of an X-ray photoelectron spectrum (XPS). It counts from the Fermi level. For a shift from a gas, the clean face's work function is added. A shift is this line less the other, so that a positive one is a higher binding energy. Its initial-state part is the change in the depth of the shell's Kohn–Sham level without a hole, and its final-state part is the rest, which is negative where the hole is better screened. Satellites, multiplets and vibrations are left out.", "method": "Plane-wave PAW DFT in VASP 6.6.1, in r²SCAN, RPBE and PBEsol, all on that one structure, with a cutoff of 450 eV, real-space projectors, Gaussian smearing of 0.15 eV, a shifted 4×4 mesh, and the Coulomb kernel cut off across the vacuum. The PAW files are Cu, Si_GW, H and Cl_GW. Each energy is the difference of two self-consistent total energies, with and without the hole (ΔSCF). The hole is spherical and has no spin, and the rest of the core is frozen. The runs have no spin. The electron goes to the Fermi level. Our own classical correction, for a charge and its mirror image with the calculated dipole, takes out the repulsion of the hole's periodic images. Charges are Bader's, from critic2, and count the hole's own. They're only a rough guide to a shift, since a hole makes its atom's basin swell, and the border between two atoms of one element moves easily. So a species' gain of Bader electrons overstates what the hole draws from the slab, most of all where its atom is bonded to the surface. A bond here is a distance within about 0.4 Å of the sum of two covalent radii.", "scale": "The calculation gives only differences, so each functional is made to match one measured line of each element, which no shift depends on: Si 2p3/2 at 107.1 eV in SiH4 gas (our estimate from the 107.3 eV that Ozaki et al., 2016 give for Si 2p, which we take for the doublet's centre); Cl 2p3/2 at 207.39 eV in HCl gas (as given by Beach, 1985); Cu 2p3/2 at 932.7 eV from the Fermi level in copper (as given by the X-Ray Data Booklet).", "known_errors": "Our lab check was on faces of metals, clean and with atoms or small molecules. r²SCAN missed 19 measured shifts of the substrate's own top atoms by 0.07 eV on average, or 20% of their mean size (RPBE by 0.06 eV and PBEsol by 0.06 eV), and by 0.1 at most, and had the right sign in 15 of the 15 of 0.2 eV or more. It missed 34 binding energies by 0.20 eV on average, or 0.05% (RPBE by 0.26 eV and PBEsol by 0.27 eV), and by 0.7 at most. In a change of those from one species or surface to another it missed by 0.29 eV, or 23% of the changes' mean size. That met our own marks. It had no case like this one, with such a species on this sort of substrate, so these values' errors may be larger. On the molecules by which we chose the PAW files, r²SCAN's shifts differed on average from those of all-electron PySCF, whose whole core relaxes, by 0.18 eV for Si (7%; 6 molecules; 0.11 eV in the final-state part alone), 0.09 eV for Cl (3%; 7 molecules; 0.03 eV in the final-state part alone) and 0.09 eV for Cu (16%; 3 molecules; 0.10 eV in the final-state part alone). In tests on Al, Cu or Ru, a line moved by 0.02 eV on average and 0.07 at most with the holes twice as far apart, at the same coverage (6 holes, in PBEsol); by 0.01 eV on average and 0.02 at most with a finer k-mesh (6 holes, in PBEsol); by 0.04 eV on average and 0.14 at most with a cutoff of 600 eV and exact projectors (6 holes, in r²SCAN). At the top of a tall species the holes' distance moved one by 0.11 eV. No thicker slab of a metal was tested. No shift of a surface species from a free molecule was checked against measurements, and such a one also has the error of the face's vacuum level. The lines are for this coverage, and include the field of the species in the other cells. In three PBEsol tests outside metals, a quarter of the coverage moved a line by 0.14 to 0.37 eV, or 14 to 27% of the species' change to the vacuum level. A line also depends on its structure: bonds 0.02 Å shorter moved one molecule's Hf 4f by 0.22 eV.", "substrate": {"about": "Its own lines are of a hole in a supercell of 64 atoms of the bulk crystal, at the slab's calculated lattice. The scales' crystals have lattices of their own, so even a pure metal's line can differ a little from the one that sets its scale.", "binding_energy_eV": {"Cu 2p3/2": {"r²SCAN": 932.8, "RPBE": 932.81, "PBEsol": 932.81}}, "clean_face's_work_function_eV": {"r²SCAN": 4.85, "RPBE": 4.61, "PBEsol": 4.92}, "work_function_with_the_species_in_r²SCAN_eV": 4.96}, "lines": [{"line": "Si 2p3/2", "atom": "Si1", "which_is": "Si in SiH2Cl2, bonded to 2 H and 2 Cl, and to 2 Cu of the surface", "atoms_like_it_with_itself": 1, "bond_lengths_ang": {"H": [1.68, 1.68], "Cl": [2.07, 2.07], "surface Cu": [2.3, 2.3]}, "height_over_the_clean_face's_outermost_heavy_atom_ang": 2.0, "binding_energy_eV": {"r²SCAN": 101.41, "RPBE": 101.35, "PBEsol": 101.34}, "shifts": [{"from": "free SiH2Cl2's Si bonded to 2 H and 2 Cl", "eV": {"r²SCAN": -2.59, "RPBE": -2.73, "PBEsol": -2.47}, "initial-state_part_in_r²SCAN_eV": 0.78, "final-state_part_in_r²SCAN_eV": -3.37}], "in_r²SCAN": {"bader_charge_without_and_with_the_hole_e": [2.22, 1.16], "species'_gain_of_bader_electrons_with_the_hole": 1.03, "correction_for_the_hole's_images_already_included_eV": -0.01}}, {"line": "Cl 2p3/2", "atom": "Cl2", "which_is": "Cl in SiH2Cl2, bonded to Si", "atoms_like_it_with_itself": 2, "bond_lengths_ang": {"Si": [2.07]}, "height_over_the_clean_face's_outermost_heavy_atom_ang": 3.2, "binding_energy_eV": {"r²SCAN": 199.24, "RPBE": 199.23, "PBEsol": 199.18}, "shifts": [{"from": "free SiH2Cl2's Cl bonded to Si", "eV": {"r²SCAN": -2.36, "RPBE": -2.54, "PBEsol": -2.35}, "initial-state_part_in_r²SCAN_eV": 0.16, "final-state_part_in_r²SCAN_eV": -2.52}], "in_r²SCAN": {"bader_charge_without_and_with_the_hole_e": [-0.74, -0.07], "species'_gain_of_bader_electrons_with_the_hole": 0.61, "correction_for_the_hole's_images_already_included_eV": -0.08}}, {"line": "Cu 2p3/2", "atom": "Cu3", "which_is": "surface Cu bonded to H and 9 Cu, and to Si of the species", "atoms_like_it_with_itself": 2, "bond_lengths_ang": {"H": [1.61], "Cu": "2.49 to 2.60", "species Si": [2.3]}, "height_over_the_clean_face's_outermost_heavy_atom_ang": 0.1, "binding_energy_eV": {"r²SCAN": 933.42, "RPBE": 933.42, "PBEsol": 933.44}, "shifts": [{"from": "the substrate's own line", "eV": {"r²SCAN": 0.62, "RPBE": 0.61, "PBEsol": 0.63}, "initial-state_part_in_r²SCAN_eV": 0.86, "final-state_part_in_r²SCAN_eV": -0.24}], "in_r²SCAN": {"bader_charge_without_and_with_the_hole_e": [-0.03, 0.49], "correction_for_the_hole's_images_already_included_eV": 0.0}}], "agreement_of_the_functionals": {"shifts_whose_sign_they_agree_on": 3, "shifts_whose_sign_they_disagree_on": 0, "their_mean_span": "0.16 eV, or 8% of the shifts' mean size"}, "clean_face's_top_atoms'_binding_energies_in_r²SCAN_eV": ["Cu bonded to 9 Cu, 0.0 Å deep: 932.48", "Cu bonded to 12 Cu, 2.0 Å deep: 932.77"], "structure": {"about": "In Å, with z along the outward normal. The atoms with lines are numbered, and the rest of the species and the slab's nearest atoms follow.", "cell_ang": [[10.07, 0.0, 0.0], [-5.035, 8.721, 0.0], [0.0, 0.0, 20.0]], "atoms": ["Si1 0.00 0.00 0.00", "Cl2 1.44 -0.84 1.22", "Cu3 -0.66 -1.12 -1.90", "H -0.82 -1.43 -0.32", "H 0.83 1.43 -0.32", "Cl -1.47 0.85 1.19", "Cu 0.64 1.13 -1.90", "Cu -1.91 -3.28 -1.96", "Cu -1.87 -0.37 -3.97", "Cu -0.63 -2.54 -3.98", "Cu -3.19 -1.09 -1.97", "Cu 0.63 -3.30 -1.98", "Cu 0.62 -0.36 -3.95", "Cu 1.91 -1.10 -1.96", "Cu -1.93 1.11 -1.95", "Cu -3.15 -5.43 -1.96", "Cu 3.17 1.10 -1.98", "Cu -0.65 3.31 -1.97", "Cu -3.14 -2.55 -3.98", "Cu -0.62 1.81 -3.97", "Cu 1.89 -2.54 -3.99"]}, "run_times": ["the ground state of a slab in VASP, in PBEsol and then RPBE and then r²SCAN (69 atoms): 1,302 s on 16 vCPUs (AMD EPYC).", "a core hole of a slab in VASP, in PBEsol and then RPBE and then r²SCAN, 3 runs (69 atoms): 1,902 to 2,208 s each on 16 vCPUs (AMD EPYC, Intel Xeon)."]}